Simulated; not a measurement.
{"formula": "Sr2ZnSi3", "space_group": "Fmmm", "property": "orbital make-up of the electronic states", "method": {"name": "r²SCAN, with Löwdin's projections of the states", "program": "our DFT code", "known_error": "In our tests on 61 crystals, our DFT code and VASP agreed within 0.05 eV on a centre and 1 point on a share nine times in ten, but another choice of orbitals often changes a share by 10 to 60% of itself, and typically moves a centre by 0.1 eV, or by 0.3 for an early metal's d and 0.7 for a metal's p."}, "notes": ["Our DFT code projects the states on free atoms' orbitals, made orthogonal by Löwdin's method, and our own script averages over energy, so counts and shares are approximate.", "A shell's centre is the mean energy of the middle 80% of its filled states, over all its element's atoms, and its marks are the means around their 10% and 90% points. Its count includes its share of the bonds, so a formally empty shell has one too.", "In our tests against measurement (in arXiv:1505.05245 and arXiv:2007.11150), r²SCAN put the d states of Zn and Cd 1.6 to 3.2 eV too high.", "Energies are from the Fermi level, and states are counted down to −17 eV. A shell may have gaps between its marks, so its centre is a mean and needn't be a level. Weight in a distant band can pull a mark far out, and the centre too.", "Densities of states are of both spins, and are converged to about 5%, except beside narrow peaks and in dips. Those at the Fermi level are averaged over about 0.1 eV, so beside a steep edge they take in its tail.", "The rest of the states lies in shells that aren't named, such as most elements' outer s, or in no orbital, as between the atoms. Most metals' empty p shells aren't projected on, so their neighbours' counts and shares take in part of that weight.", "The empty d shell of Sr is projected on for the shares, and not for the counts.", "The d shell of Sr is wide enough to take in part of the neighbours' states, so its weight at the Fermi level can be too high."], "structure": {"cell": {"a": 8.248, "b": 9.421, "c": 14.28}, "sites": [["Sr", "8f", 0.25, 0.25, 0.25], ["Sr", "8h", 0, 0.2446, 0], ["Zn", "8i", 0, 0, 0.3337], ["Si", "8i", 0, 0, 0.1659], ["Si", "16n", 0.2496, 0, 0.4169]], "relaxed_in": "r²SCAN", "starting_structure": "a calculated one, made by putting other elements into a structure from the Materials Project or the Crystallography Open Database and relaxing it with the learned potential PET-OMat"}, "values": {"filled_shells": {"Zn 3d": {"electrons_per_atom": 9.9, "centre_eV": -8.12, "lower_mark_eV": -8.5, "upper_mark_eV": -7.8}, "Si 3p": {"electrons_per_atom": 3.6, "centre_eV": -3.33, "lower_mark_eV": -7.4, "upper_mark_eV": -1.2}}, "states_at_the_fermi_level_per_eV_per_atom": 0.39, "mean_states_per_eV_per_atom_in_ranges_from_the_fermi_level": {"−1.5 to 0 eV": 0.26, "−0.3 to 0 eV": 0.33, "0 to 0.3 eV": 0.4, "0 to 1.5 eV": 0.41}, "shares_at_the_fermi_level_percent": {"Sr 4d": 56, "Si 3p": 27, "the rest": 16}, "states_at_the_fermi_level_per_eV_per_atom_of_its_element": {"Sr 4d": 0.67, "Zn 3d": 0.012, "Si 3p": 0.21}}, "ground_state": {"method": "r²SCAN", "program": "our DFT code", "energy_above_hull_meV_per_atom": 0, "magnetic_order": "none"}, "notes_on_the_results": {"notes": ["Within 1.5 eV of the Fermi level the density of states, per eV and atom and averaged over about 0.1 eV, is highest (0.58) at +1.45 eV. Within 1.5 eV of the Fermi level it is lowest (0.13) at −0.65 eV."]}, "run_times": {"this_property": ["Our DFT code, r²SCAN single point with density of states, 2 runs (12 atoms, 6×6×6 k-mesh, 12×12×12 k-mesh for the density of states): 37 to 39 s each on 16 vCPUs (AMD EPYC).", "Of these, the runs added for the analysis of the shells (methods run: r²SCAN) used 9.9 vCPU-minutes.", "Of these, the runs added for the analysis of the Fermi level (methods run: r²SCAN) used 10 vCPU-minutes.", "A calculation may also rest on runs that weren't added for it."]}}